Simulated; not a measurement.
{"material": "amorphous SiO₂/largely crystalline HfO₂ with an oxide layer of 75% Ra and 25% Dy", "family": "dipole layers between amorphous silica and largely crystalline hafnia", "design": {"dopant": "Ra", "codopant": "Dy", "share": 25}, "added_cations_1e14_per_cm2": {"Dy": 1.81, "Ra": 5.44}, "method": "Learned potentials made this structure. NEP89 quenched the two films, and PET-MAD relaxed them, and then, with every mass set to 25 u, melted the middle of the stack at 5000 K, held it at 3200 K for 4.5 ps, cooled it to 1400 K in 9 ps and then to 100 K, and relaxed it. r²SCAN in our DFT code at 500 eV (PAW, Γ point, dipole correction) then relaxed it for up to 12 steps, towards 0.12 eV/Å. Atoms tagged 0 stayed where the potentials put them, and those tagged 2 moved as one body. The undoped stacks' and crystalline oxides' values were calculated beforehand in our DFT code, with the same PAW files. A threshold shift is the vacuum step of a blank, which is the same stack with a layer of HfO₂, less this stack's. The learned potential is poor for open 4f shells, so it melted Y in place of Dy, and only the DFT relaxation tells the two apart. There Dy is trivalent, with its 4f electrons held in the core, so their levels are left out of the gap.", "check_against_measurements": "This method missed its check: for six elements, differences between mean shifts were 0.32 V off, where 0.25 was allowed and predicting no change gives 0.44. That supports a large change's direction, and not its size. The other quantities are unchecked. Measured with Dy alone, in other stacks: about −0.25 V from a 1 nm cap, of which an unknown share reached the interface (Van Elshocht et al., Journal of Vacuum Science and Technology B 27, 209, 2009). No measured shift was compared for Ra.", "limits": "There is no silicon channel, gate metal or fixed charge, and the layer was put at the interface by hand. The potentials have no explicit long-range electrostatics. PET-MAD's energies favour large dipoles more than r²SCAN's do, so it probably exaggerates differences between layers. The slab's free faces can set its gap. The melt's height is fixed by an assumed volume for each oxide, which the added thickness mostly repeats.", "note": "This is one small glass. Its step scatters from glass to glass by 0.6 to 1.2 V, depending on the layer, so only the mean of many is a prediction. A state's shares are as our DFT code divides it among the atoms, and another division would give other shares.", "caution": "Some of these results are doubtful; see the notes after them.", "zero_of_the_shifts": "The blank only adds HfO₂ to HfO₂, which should shift nothing, yet its vacuum step lies 0.26 ± 0.05 V from that of the stack with no layer, for an unknown cause. So the zero of these shifts is unsure by about that much, and those from the blank were mostly more negative than the measured ones.", "threshold_shift_of_all_cells_V": {"mean": -1.025, "standard_error": 0.08, "cells": 124, "mean_from_the_stack_with_no_layer": -0.768}, "r2SCAN": {"vacuum_step_hafnia_less_silica_eV": 0.172, "slab_gap_eV": 2.874, "highest_filled_state_shares": {"Si": 0.0, "O": 0.92, "Hf": 0.03, "Ra": 0.04, "Dy": 0.0}, "lowest_empty_state_shares": {"Si": 0.28, "O": 0.65, "Hf": 0.01, "Ra": 0.05, "Dy": 0.01}, "threshold_shift_V": -1.024, "largest_force_left_eV_per_angstrom": 0.082, "dopants": {"Dy": {"effective_coordination_number": 4.96, "oxygen_bond_angstrom": 2.259, "share_of_its_oxygens_on_Si": 0.4, "share_of_its_oxygens_on_Hf": 0.5}, "Ra": {"effective_coordination_number": 5.84, "oxygen_bond_angstrom": 2.809, "share_of_its_oxygens_on_Si": 0.28, "share_of_its_oxygens_on_Hf": 0.68}}, "Si_O_Si_bridges": 45, "oxygens_on_one_Si": 5, "O_O_bonds": 0}, "structure_from_the_learned_potentials": {"cell_angstrom": [10.5, 10.5, 30.0], "elements": "Si O Si O O O O O O Si O O O O Si Si O Si O Si O O O O Si O Si Si O O Si O O Si Si Si O O O Si O Si O O O Si Si Si Si O O O O O O O O O O O Si Si O O Si O O Si O O O O O O O Hf Hf O O Hf O O O Hf O O Hf O Hf O O Hf O Hf O O Hf Hf O O Hf O O Hf O O O O Hf Hf Hf O O O O O Hf O Hf O O O O O O O O Hf Hf O O O Hf Hf Hf O O O O O O Hf Hf O O Ra Ra Dy O O O O Dy Ra Ra O O O O Ra Ra", "tags": "00010100001101010001111001111001111101100101001000011001000111011110001111212111112121212121211111221211212122221112212222211211122122121222122211111111111111111", "positions_angstrom": [[9.522, 5.212, 6.542], [1.116, 10.161, 7.753], [8.882, 2.516, 6.535], [2.17, 9.098, 11.798], [2.77, 6.05, 5.71], [8.212, 3.046, 12.553], [8.828, 3.955, 5.758], [6.67, 3.954, 9.108], [2.35, 8.626, 5.828], [1.227, 9.735, 6.163], [9.578, 8.452, 13.011], [9.677, 4.095, 14.041], [7.623, 1.512, 6.268], [3.922, 8.056, 10.264], [9.323, 7.994, 6.482], [3.266, 4.44, 9.285], [2.025, 3.406, 5.447], [4.542, 7.228, 8.993], [2.175, 1.933, 7.498], [3.064, 10.45, 11.425], [8.571, 1.267, 10.691], [0.613, 1.888, 9.498], [2.502, 0.84, 12.641], [5.944, 7.46, 8.174], [6.15, 8.318, 6.794], [4.711, 10.063, 11.776], [8.161, 4.637, 13.584], [10.142, 7.975, 9.615], [2.727, 0.395, 9.861], [8.635, 5.38, 7.91], [1.447, 2.0, 6.041], [6.948, 8.294, 12.395], [6.127, 2.313, 11.024], [8.514, 7.578, 12.192], [9.92, 2.775, 13.053], [0.434, 3.347, 10.24], [1.71, 0.561, 5.32], [4.161, 3.115, 9.62], [6.952, 0.526, 12.67], [3.375, 7.465, 6.278], [9.518, 6.581, 5.7], [7.458, 1.78, 11.744], [7.717, 8.217, 6.374], [4.281, 5.693, 9.59], [3.365, 7.484, 7.903], [2.111, 4.739, 6.424], [2.48, 7.621, 11.069], [8.258, 4.146, 8.885], [6.875, 0.624, 7.434], [3.033, 4.495, 7.719], [9.944, 7.774, 7.988], [7.032, 9.755, 10.38], [0.413, 3.102, 11.862], [5.924, 9.937, 6.887], [8.842, 2.826, 8.133], [9.829, 9.566, 9.993], [4.935, 7.755, 5.823], [0.576, 4.932, 6.922], [10.242, 9.147, 5.794], [1.138, 7.515, 10.068], [8.444, 10.373, 9.826], [5.699, 2.707, 9.487], [5.98, 1.523, 8.427], [8.991, 7.304, 10.633], [6.32, 9.715, 11.824], [9.455, 4.119, 10.061], [8.27, 6.042, 12.802], [1.67, 0.915, 8.65], [10.326, 1.927, 6.164], [8.086, 10.448, 8.28], [1.782, 4.255, 9.972], [2.742, 6.571, 12.194], [1.484, 1.011, 20.977], [0.144, 6.96, 18.941], [1.445, 4.68, 24.676], [2.98, 10.304, 19.821], [8.451, 6.125, 23.145], [3.516, 1.962, 19.455], [5.026, 6.97, 20.925], [10.239, 8.097, 20.554], [7.009, 4.518, 14.618], [4.064, 2.965, 16.637], [6.694, 2.289, 22.67], [10.302, 2.097, 20.525], [1.439, 2.236, 24.613], [1.007, 3.662, 20.074], [3.194, 3.532, 24.252], [3.267, 5.187, 19.63], [6.695, 3.539, 24.256], [1.741, 8.829, 20.692], [4.948, 9.93, 24.672], [3.227, 3.466, 20.703], [10.192, 7.532, 22.654], [10.034, 5.203, 19.811], [10.029, 9.434, 19.015], [3.496, 8.239, 18.952], [6.194, 9.598, 16.964], [8.254, 10.344, 19.324], [6.698, 10.259, 22.859], [8.451, 9.937, 24.67], [6.19, 8.694, 20.921], [3.198, 5.003, 22.86], [8.763, 3.636, 20.415], [0.133, 0.259, 17.26], [10.195, 10.258, 22.848], [6.671, 7.729, 16.396], [3.193, 2.282, 22.664], [0.834, 9.495, 15.664], [4.949, 0.873, 23.15], [10.198, 8.786, 24.238], [1.446, 0.87, 23.137], [10.187, 2.286, 22.658], [1.876, 10.442, 18.121], [6.192, 1.136, 16.433], [9.636, 1.451, 18.749], [8.447, 2.244, 24.622], [4.949, 6.121, 23.149], [5.143, 3.587, 21.011], [3.2, 8.784, 24.242], [6.709, 7.537, 22.663], [3.202, 7.53, 22.66], [3.2, 10.255, 22.852], [4.942, 4.682, 24.68], [8.468, 1.152, 21.055], [6.356, 3.5, 18.585], [1.448, 7.489, 24.608], [4.797, 10.117, 20.971], [5.064, 1.905, 17.99], [2.968, 7.112, 20.481], [8.458, 7.493, 24.62], [6.698, 5.01, 22.866], [4.487, 10.402, 18.013], [8.446, 0.877, 23.144], [1.448, 6.116, 23.141], [6.94, 2.782, 20.482], [4.941, 2.239, 24.626], [8.333, 10.122, 17.163], [4.954, 7.49, 24.618], [8.448, 4.687, 24.677], [10.197, 5.004, 22.856], [8.824, 6.377, 20.893], [6.704, 8.787, 24.248], [10.194, 3.533, 24.248], [1.449, 9.93, 24.663], [1.223, 6.221, 21.094], [4.632, 6.916, 14.184], [9.267, 7.355, 16.626], [2.94, 8.802, 16.883], [9.486, 4.877, 17.906], [8.263, 9.024, 20.893], [4.589, 9.389, 15.497], [6.613, 1.155, 19.338], [0.637, 9.978, 13.524], [1.87, 4.208, 17.13], [8.344, 2.879, 16.706], [6.631, 8.885, 18.938], [9.976, 1.312, 13.61], [3.202, 6.708, 16.321], [0.405, 1.96, 16.414], [5.587, 5.988, 18.241], [4.475, 1.434, 14.502]]}, "structure_after_r2SCAN": {"cell_angstrom": [10.5, 10.5, 30.0], "elements": "Si O Si O O O O O O Si O O O O Si Si O Si O Si O O O O Si O Si Si O O Si O O Si Si Si O O O Si O Si O O O Si Si Si Si O O O O O O O O O O O Si Si O O Si O O Si O O O O O O O Hf Hf O O Hf O O O Hf O O Hf O Hf O O Hf O Hf O O Hf Hf O O Hf O O Hf O O O O Hf Hf Hf O O O O O Hf O Hf O O O O O O O O Hf Hf O O O Hf Hf Hf O O O O O O Hf Hf O O Ra Ra Dy O O O O Dy Ra Ra O O O O Ra Ra", "tags": "00010100001101010001111001111001111101100101001000011001000111011110001111212111112121212121211111221211212122221112212222211211122122121222122211111111111111111", "positions_angstrom": [[9.522, 5.212, 6.542], [1.116, 10.161, 7.753], [8.882, 2.516, 6.535], [2.163, 9.056, 11.729], [2.77, 6.05, 5.71], [8.163, 3.099, 12.353], [8.828, 3.955, 5.758], [6.67, 3.954, 9.108], [2.35, 8.626, 5.828], [1.227, 9.735, 6.163], [9.522, 8.427, 12.873], [9.534, 4.073, 13.951], [7.623, 1.512, 6.268], [3.911, 8.051, 10.232], [9.323, 7.994, 6.482], [3.273, 4.446, 9.287], [2.025, 3.406, 5.447], [4.542, 7.228, 8.993], [2.175, 1.933, 7.498], [3.048, 10.407, 11.357], [8.538, 1.277, 10.606], [0.636, 1.9, 9.505], [2.411, 0.846, 12.475], [5.944, 7.46, 8.174], [6.15, 8.318, 6.794], [4.688, 10.082, 11.684], [8.038, 4.588, 13.389], [10.115, 7.968, 9.615], [2.745, 0.348, 9.778], [8.635, 5.38, 7.91], [1.447, 2.0, 6.041], [6.887, 8.262, 12.299], [6.092, 2.271, 11.008], [8.444, 7.55, 12.101], [9.851, 2.778, 12.966], [0.451, 3.366, 10.246], [1.71, 0.561, 5.32], [4.158, 3.116, 9.602], [6.942, 0.499, 12.623], [3.375, 7.465, 6.278], [9.518, 6.581, 5.7], [7.45, 1.744, 11.702], [7.717, 8.217, 6.374], [4.319, 5.68, 9.537], [3.365, 7.484, 7.903], [2.111, 4.739, 6.424], [2.456, 7.58, 11.023], [8.258, 4.146, 8.885], [6.875, 0.624, 7.434], [3.033, 4.495, 7.719], [9.944, 7.774, 7.988], [7.002, 9.752, 10.341], [0.431, 3.175, 11.864], [5.924, 9.937, 6.887], [8.842, 2.826, 8.133], [9.824, 9.564, 9.99], [4.935, 7.755, 5.823], [0.576, 4.932, 6.922], [10.242, 9.147, 5.794], [1.11, 7.499, 10.021], [8.426, 10.353, 9.826], [5.696, 2.703, 9.493], [5.98, 1.523, 8.427], [8.909, 7.292, 10.524], [6.278, 9.706, 11.789], [9.478, 4.133, 10.027], [8.196, 6.004, 12.638], [1.67, 0.915, 8.65], [10.326, 1.927, 6.164], [8.086, 10.448, 8.28], [1.791, 4.27, 9.95], [2.735, 6.446, 12.039], [1.519, 0.936, 20.509], [0.314, 6.882, 18.513], [1.509, 4.607, 24.19], [3.054, 10.262, 19.345], [8.514, 6.052, 22.66], [3.583, 1.898, 19.062], [5.077, 6.905, 20.431], [10.32, 8.038, 20.074], [6.786, 4.428, 14.287], [4.029, 2.992, 16.285], [6.757, 2.216, 22.184], [10.372, 2.045, 20.065], [1.502, 2.163, 24.127], [1.073, 3.603, 19.618], [3.258, 3.459, 23.766], [3.308, 5.148, 19.138], [6.759, 3.466, 23.77], [1.781, 8.776, 20.241], [5.012, 9.857, 24.186], [3.288, 3.449, 20.244], [10.256, 7.459, 22.169], [10.12, 5.132, 19.355], [10.026, 9.296, 18.486], [3.541, 8.239, 18.504], [6.224, 9.631, 16.462], [8.298, 10.289, 18.853], [6.762, 10.186, 22.373], [8.515, 9.864, 24.184], [6.246, 8.608, 20.407], [3.262, 4.93, 22.374], [8.814, 3.578, 19.93], [0.184, 0.202, 16.81], [10.259, 10.185, 22.362], [6.692, 7.778, 15.854], [3.257, 2.209, 22.178], [0.87, 9.321, 15.325], [5.012, 0.8, 22.664], [10.262, 8.713, 23.752], [1.51, 0.797, 22.651], [10.251, 2.213, 22.172], [1.912, 10.405, 17.689], [6.177, 1.177, 15.981], [9.763, 1.363, 18.292], [8.51, 2.171, 24.136], [5.012, 6.048, 22.663], [5.189, 3.566, 20.59], [3.264, 8.711, 23.756], [6.772, 7.464, 22.178], [3.266, 7.457, 22.174], [3.264, 10.182, 22.366], [5.006, 4.609, 24.194], [8.547, 1.085, 20.576], [6.342, 3.481, 18.167], [1.512, 7.416, 24.122], [4.887, 10.05, 20.512], [5.073, 1.916, 17.554], [3.017, 7.061, 19.992], [8.522, 7.42, 24.134], [6.761, 4.936, 22.38], [4.525, 10.377, 17.571], [8.51, 0.804, 22.658], [1.511, 6.043, 22.656], [6.983, 2.752, 20.008], [5.005, 2.166, 24.14], [8.375, 10.163, 16.677], [5.017, 7.417, 24.132], [8.511, 4.614, 24.191], [10.261, 4.93, 22.37], [8.912, 6.328, 20.421], [6.767, 8.714, 23.762], [10.258, 3.46, 23.762], [1.513, 9.857, 24.177], [1.302, 6.141, 20.641], [4.88, 6.842, 13.96], [9.303, 7.402, 16.34], [3.009, 8.804, 16.412], [9.608, 4.841, 17.461], [8.307, 8.97, 20.42], [4.624, 9.426, 15.043], [6.7, 1.136, 18.851], [0.567, 10.006, 13.34], [1.872, 4.381, 16.684], [8.381, 2.782, 16.392], [6.689, 8.856, 18.441], [9.732, 1.25, 13.271], [3.326, 6.698, 15.982], [0.453, 1.782, 15.753], [5.525, 5.968, 17.724], [4.474, 1.666, 14.13]]}, "notes_on_the_results": {"known_limit": "Where our DFT code holds a lanthanide's 4f shell in the core, it uses pslibrary's PAW files with an added f projector. That projector was set by agreement with VASP, so a repeat in VASP isn't wholly independent. "}, "run_times": ["melt and quench of 2 cells with the learned potential PET-MAD, 64 runs (161 atoms): 2,037 to 5,938 s each on 4 vCPUs (AMD EPYC, Intel Xeon).", "r²SCAN relaxation in our DFT code, 127 runs (161 atoms): 320 to 2,757 s each on 16 vCPUs (AMD EPYC, Intel Xeon).", "HSE06 single point in our DFT code, 4 runs (161 atoms): 553 to 1,303 s each on 16 vCPUs (AMD EPYC, Intel Xeon)."]}